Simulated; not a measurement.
{"formula": "MnB2", "space_group": "P6/mmm", "property": "dilute substitutional solute", "of": {"solute": "Si"}, "method": {"name": "r²SCAN supercell, relaxed in a fixed cell and corrected for its strain", "program": "dft", "known_error": "In pure non-magnetic metals, plain r²SCAN missed 22 measured heats of solution by 0.13 eV on average and up to 0.5, 32 changes of volume by 0.6 Å³ and up to 3.8, with transition metals' the worst, and 18 bindings with a vacancy by 0.07 eV and up to 0.2, and all three heats at saturation were 0.3 to 0.7 eV too high; no compound was checked; no magnet was checked in this functional."}, "notes": ["One atom of Si took the place of one of B or Mn in an antiferromagnetic supercell of 96 atoms that repeats every 10.0 Å, and the atoms were relaxed in the fixed cell. Each of two unlike sites was calculated.", "The remaining notes are on the crystal's structure and ground state.", "r²SCAN can give a metal moments that are too large, or that the real one lacks, and can choose the wrong order."], "structure": {"cell": {"a": 3.005, "c": 3.02}, "sites": [["Mn", "1a", 0, 0, 0], ["B", "2d", "1/3", "2/3", 0.5]], "relaxed_in": "r²SCAN", "starting_structure": "a measured one from the Crystallography Open Database"}, "values": {"replaces": "B", "heat_of_solution_from_its_element_eV": 3.01, "chemical_potential_of_the_replaced_atom_for_that_heat_from_its_element_eV": -0.08, "heat_of_solution_at_saturation_eV": 3.01, "change_of_volume_Å3_per_solute_atom": 10.9}, "ground_state": {"method": "r²SCAN", "program": "dft", "energy_above_hull_meV_per_atom": 3, "magnetic_order": "antiferromagnetic"}, "notes_on_the_results": {"notes": ["Its heat of solution on B is 3.01 eV, counted from Si (space group Fd-3m). That is for the growth of the host that favours the solute most, with a chemical potential, counted from the element at 0 K, of −0.08 eV for B, in equilibrium with solid MnB₄ from the Materials Project and solid MnB from the Materials Project. The heat would be 3.27 eV on Mn, in the growth that favours each. None of the compounds of Si that were calculated would form first in that growth, so the heat at saturation is the same. The higher the heat at saturation, the less dissolves.", "With the Si on B, relaxing moves the nearest atoms: 3 B by 0.17 Å outwards. The Si stays on the site, and as nearest neighbours has 3 B at 1.90 Å. By the cell's stress and the host's bulk modulus, each atom of Si would swell the crystal by 10.9 Å³, or 138% of a mean atom's volume. For the fixed cell's strain, 0.07 eV has been taken off its energy there. For a large misfit, larger cells changed the heats by up to 0.2 eV in our three tests, and may change them by more. The Si has next to no moment.", "On Mn the Si would change the volume by +2.4 Å³, and has 12 B at 2.28 Å.", "No site between the atoms was calculated. Each cell was relaxed again after the Si had been pushed 0.3 Å off its place, so that no symmetry could hold it. That gained no more than 0.02 eV. A lower form may still have been missed. Zero-point motion and the entropy of vibrations are left out."]}, "run_times": {"this_property": ["Choice of a supercell: 2 s on 16 vCPUs (AMD EPYC).", "r²SCAN single point (6 atoms, 3,072 k-points, spin-polarised): 23 s on 16 vCPUs (AMD EPYC).", "r²SCAN single point, 4 runs (spin-polarised): from 23 s (6 atoms, 3,072 k-points) to 5.1 min (96 atoms, 192 k-points) on 16 vCPUs (AMD EPYC), summing to 8.3 min.", "r²SCAN relaxation in a fixed cell, 6 runs (96 atoms, 3×3×3 k-mesh, spin-polarised): from 46 s to 3.2 min (both of those: 5 steps) on 16 vCPUs (AMD EPYC), summing to 11 min.", "Together these used 5.3 vCPU-hours.", "Its runs, timed or not, include those on the perfect crystal, but not any shared ones behind its elements' energies and its competing phases."]}}